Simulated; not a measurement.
{"formula": "Zn2V2O7", "space_group": "P-1", "property": "orbital make-up of the electronic states", "method": {"name": "r²SCAN, with Löwdin's projections of the states", "program": "our DFT code", "known_error": "In our tests on 61 crystals, our DFT code and VASP agreed within 0.05 eV on a centre and 1 point on a share nine times in ten, but another choice of orbitals often changes a share by 10 to 60% of itself, and typically moves a centre by 0.1 eV, or by 0.3 for an early metal's d and 0.7 for a metal's p."}, "notes": ["Our DFT code projects the states on free atoms' orbitals, made orthogonal by Löwdin's method, and our own script averages over energy, so counts and shares are approximate.", "A shell's centre is the mean energy of the middle 80% of its filled states, over all its element's atoms, and its marks are the means around their 10% and 90% points. Its count includes its share of the bonds, so a formally empty shell has one too.", "What a shell has below the lowest energy that is counted, as in the 2s bands of N, O and F, is left out, so its count can be short.", "In our tests against measurement (in arXiv:1505.05245 and arXiv:2007.11150), r²SCAN put the d states of Zn and Cd 1.6 to 3.2 eV too high.", "Energies are from the valence-band top, and states are counted down to −12 eV, or −17 for Zn 3d. A shell may have gaps between its marks, so its centre is a mean and needn't be a level. Weight in a distant band can pull a mark far out, and the centre too.", "The shares of the highest filled and the lowest empty state are means over any states that are degenerate with them. Those within 0.3 eV can differ, since a flatter band nearby can outweigh that state.", "The rest of the states lies in shells that aren't named, such as most elements' outer s, or in no orbital, as between the atoms. Most metals' empty p shells aren't projected on, so their neighbours' counts and shares take in part of that weight.", "The remaining notes are on the crystal's structure and ground state.", "In our tests on thirteen oxides of pentavalent V, the gap in r²SCAN was from 13% narrower than the measured one to 30% wider, and more often wider."], "values": {"filled_shells": {"Zn 3d": {"electrons_per_atom": 9.9, "centre_eV": -4.35, "lower_mark_eV": -5.4, "upper_mark_eV": -2.1}, "V 3d": {"electrons_per_atom": 2.9, "centre_eV": -3.59, "lower_mark_eV": -5.3, "upper_mark_eV": -1.7}, "O 2p": {"electrons_per_atom": 4.9, "centre_eV": -2.72, "lower_mark_eV": -5.2, "upper_mark_eV": -0.7}}, "shares_within_0.3_eV_of_the_valence_band_top_percent": {"O 2p": 79, "Zn 3d": 16, "V 3d": 3, "the rest": 2}, "shares_within_0.3_eV_of_the_conduction_band_bottom_percent": {"V 3d": 75, "O 2p": 19, "the rest": 6}, "shares_of_the_highest_filled_state_percent": {"O 2p": 80, "Zn 3d": 17, "V 3d": 2, "the rest": 1}, "shares_of_the_lowest_empty_state_percent": {"V 3d": 78, "O 2p": 14, "the rest": 8}}, "structure": {"cell": {"a": 5.09, "b": 5.434, "c": 10.569, "alpha": 102.1, "beta": 100.43, "gamma": 102.3}, "sites": [["Zn", "2i", 0.0377, 0.2878, 0.0758], ["Zn", "2i", 0.3825, 0.2363, 0.392], ["V", "2i", 0.012, 0.3942, 0.631], ["V", "2i", 0.4277, 0.1791, 0.8567], ["O", "2i", 0.1232, 0.3843, 0.2728], ["O", "2i", 0.206, 0.8994, 0.4276], ["O", "2i", 0.2167, 0.0703, 0.9535], ["O", "2i", 0.2451, 0.4819, 0.5284], ["O", "2i", 0.2629, 0.6189, 0.0471], ["O", "2i", 0.2593, 0.354, 0.7599], ["O", "2i", 0.4796, 0.9266, 0.7567]], "relaxed_in": "r²SCAN", "starting_structure": "a guess, made by putting other elements into another crystal's structure, and relaxing or resizing it with learned potentials"}, "ground_state": {"method": "r²SCAN", "program": "our DFT code", "energy_above_hull_meV_per_atom": 13, "magnetic_order": "none"}, "notes_on_the_results": {"notes": ["The remaining notes are on the crystal's structure and ground state.", "The crystal lies 13 meV per atom above another structure of this formula, one from the Materials Project in space group C2/c."]}, "run_times": {"this_property": ["Our DFT code, r²SCAN single point with density of states (22 atoms, 75 k-points, 792-point k-mesh for the density of states): 62 s on 16 vCPUs (AMD EPYC)."]}}